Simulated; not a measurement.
{"formula": "Ir3Cu", "space_group": "C2/m", "property": "optical response and colour of a metal", "method": {"name": "r²SCAN", "program": "dft", "known_error": "In our tests on 21 metals, its reflectance near 633 nm missed the measured one by 4 percentage points in the median, but by 19 to 28 in copper, TiN and AuAl₂, and in an earlier test by 38 in VN."}, "notes": ["The spectrum is that of independent particles, without local fields or spin–orbit coupling. The free electrons' damping isn't calculated, but taken as 0.1 eV. The transitions between bands are smeared by 0.1 eV, and their lifetimes, which would smooth peaks and dips, are left out.", "A reflectance is a flat surface's at normal incidence, and the colour is that of its mirror reflection in daylight. They and ε are means over polarisations. The film is free-standing and has that mean ε, and the sunlight is AM1.5G. The sphere is far smaller than the wavelength, and a value for a range is a mean over photon energy.", "r²SCAN puts the filled d bands of Cu too high, so any transitions from them begin too low, in a true metal by some tenths of an eV.", "The lowest plasmon is taken as the first energy at which ε₁ rises through zero with an ε₂ under 2, or under 5 if that zero is sharp."], "structure": {"cell": {"a": 8.834, "b": 2.711, "c": 4.636, "beta": 99.97}, "sites": [["Ir", "2a", 0, 0, 0], ["Ir", "4i", 0.2525, 0, 0.7478], ["Cu", "2d", 0, 0.5, 0.5]], "relaxed_in": "r²SCAN", "starting_structure": "a calculated one from the Alexandria database"}, "values": {"unscreened_plasma_energy_of_free_electrons_eV": 6.07, "least_unscreened_plasma_energy_over_polarisations_eV": 3.37, "polarisation_of_plasmon_and_onset": "in the direction in which the crystal conducts best", "lowest_plasmon_eV": null, "interband_onset_eV": null, "reflectance_percent": {"450 nm": 71, "550 nm": 73, "633 nm": 76, "650 nm": 77}, "permittivity_at_633_nm": {"ε1": -25, "ε2": 38}, "interband_ε2": {"0.5 eV": 106, "0.75 eV": 104, "1 eV": 79, "1.25 eV": 72, "1.5 eV": 64, "2 eV": 36, "3 eV": 18, "5 eV": 6.9}, "plasmonic_quality_−ε1/ε2_at_633_nm": 0.66, "colour_CIELAB": {"L*": 89, "a*": 1, "b*": 2, "C*": 3}, "sunlight_absorbed_by_an_opaque_piece_percent": 25, "daylight_through_a_10_nm_film_percent": 11, "width_of_hyperbolic_range_eV": 0.0, "absorption_of_a_small_sphere_in_water_um2_per_um3": {"400 to 700 nm": 8.4, "700 to 1350 nm": 1.9}, "mean_interband_ε2_from_800_to_2500_nm": 84}, "ground_state": {"method": "r²SCAN", "program": "dft", "energy_above_hull_meV_per_atom": 55, "magnetic_order": "none"}, "notes_on_the_results": {"notes": ["The free electrons' plasma energy is 6.07 eV (7.4 along b, 6.6 nearly perpendicular to the ab plane and 3.4 at 5° from a). The plasmon is given for light polarised in the direction in which the crystal conducts best. That polarisation's ε₁ first rises through zero at 7.53 eV, but with an ε₂ of 3.6 that is too damped to count as a plasmon. With such a loss a zero counts only if its width is under a fifth of its energy, and this one's width is 4.15 eV. That polarisation has no plasmon up to 24 eV.", "For light polarised in the direction in which the crystal conducts best, the ε₂ of the transitions between bands is already over 1 at 0.3 eV, the lowest energy that is looked at, so no onset is given.", "The absorption of a small sphere of it in water has no strong, clear peak between 0.5 and 5 eV, but rises to 68 μm² per μm³ by 5 eV. The sphere's plasmon needs ε₁ near −3.5 and a small ε₂.", "From 0.3 eV, the lowest energy that is looked at, to 1.45 eV, ε₁ is negative for one polarisation and positive for another, and that is the widest of several such stretches. But to count as hyperbolic it has to be larger in size than ε₂ in both, and no such range is 0.05 eV wide. Within that stretch it comes nearest at 0.60 eV, where ε is −95 + 129i along b and 60 + 83i at 3° from a."]}, "run_times": {"this_property": ["r²SCAN single point with independent-particle optics (4 atoms, 1,024 k-points, 70 bands, k·p interpolation between the k-points): 2.9 min on 4 vCPUs (Intel Xeon)."]}}